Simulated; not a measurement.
{"formula": "La2Pd4Sn3", "space_group": "Cmce", "property": "Mössbauer parameters", "of": {"nucleus": "119Sn"}, "method": {"name": "r²SCAN", "program": "dft", "known_error": "In our tests its isomer shifts missed 27 measured ones by 0.12 mm/s on average, and its splittings were typically a quarter off, and too large for tin(II)."}, "notes": ["The parameters are for atoms at rest. Velocities are for the γ ray of 23.87 keV. The splitting has the sign of eQVzz, for the excited level's tabulated quadrupole moment Q of −132 mb (Stone, IAEA, INDC(NDS)-0833, 2021). A site's number counts its element's sites in the structure's order.", "The isomer shift is against CaSnO₃ or SnO₂, from the density at the nucleus by a straight line that is fitted to the measured shifts of 27 sites. How well it ranks similar crystals hasn't been tested.", "Spin–orbit coupling is left out, which can move the gradients at and beside Sn. In our tests it moved some heavy elements' by next to nothing, and Bi's in Bi₂Se₃ by over half."], "structure": {"cell": {"a": 6.386, "b": 16.592, "c": 7.394}, "sites": [["La", "8f", 0, 0.1056, 0.421], ["Pd", "8e", 0.25, 0.4293, 0.25], ["Pd", "8f", 0, 0.1694, 0.0127], ["Sn", "4a", 0, 0, 0], ["Sn", "8e", 0.25, 0.2614, 0.25]], "relaxed_in": "r²SCAN", "starting_structure": "a calculated one from the Alexandria database"}, "values": {"sites": {"Sn1": {"isomer_shift_mm_per_s": 1.51, "quadrupole_splitting_mm_per_s": -0.3, "Vzz_1e21_V_per_m2": 3.49, "asymmetry": 0.46, "Vzz_axis": "at 85° to its shortest bond (to Pd)"}, "Sn2": {"isomer_shift_mm_per_s": 1.92, "quadrupole_splitting_mm_per_s": 1.32, "Vzz_1e21_V_per_m2": -14.7, "asymmetry": 0.75, "Vzz_axis": "along b (towards a neighbouring Pd)"}}, "mean_isomer_shift_mm_per_s": 1.78}, "ground_state": {"method": "r²SCAN", "program": "dft", "energy_above_hull_meV_per_atom": 42, "magnetic_order": "none"}, "notes_on_the_results": {"notes": ["By Löwdin's projections, Sn1's valence shell holds 1.33 s and 3.04 p electrons, of which the p orbital along the axis of Vzz holds 1.00 electrons, and the two across it 1.02 each on average; Sn2's valence shell holds 1.40 s and 2.76 p electrons, of which the p orbital along the axis of Vzz holds 1.04 electrons, and the two across it 0.86 each on average. These counts move charge from anions to cations, so they compare only between sites with like neighbours, and to about 0.03 electron. In our tests an imbalance of under 0.2 electron followed the gradient poorly. In a few test crystals an s electron was worth about +3.6 mm/s of shift, and a p electron −0.4."]}, "run_times": {"this_property": ["r²SCAN single point with electric field gradients, 2 runs (18 atoms): 35 s (216 k-points) and 55 s (480 k-points) on 16 vCPUs (Intel Xeon).", "r²SCAN single point (18 atoms, 216 k-points): 21 s on 16 vCPUs (AMD EPYC).", "Together these used 30 vCPU-minutes."]}}